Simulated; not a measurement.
{"formula": "Ra2PuN3", "space_group": "Cmcm", "property": "relaxed structure and formation energy", "method": {"name": "r²SCAN", "program": "dft", "known_error": "On compounds of Pa to Cm in our tests, with or without rVV10, it missed over 50 measured formation enthalpies by 0.07 to 0.08 eV per atom and 147 volumes by 2.2% on average."}, "notes": ["DFT took every step of the relaxation. No distortion of lower symmetry was looked for, except any that an order of spins or orbitals brings, so the crystal may be unstable against one.", "The values with spin–orbit coupling rest on a further run, with no atom moved and the spins started along c. All the others leave it out. With Pa to Cm we haven't tested the coupling's effect on the formation energy against measurement, and it can differ much between functionals and between programs.", "The hull is built from a list of measured and predicted phases of these elements, in the same method. Most of those were relaxed by a learned potential and then loosely by DFT, which in a few left the potential's cell as it was.", "In our tests the cohesive energies of Th to Cm missed by up to 1 eV per atom.", "The density takes Pu's mass number as 244.", "A label such as N1 counts that element's sites, in the structure's order.", "The formation energy is relative to bcc Ra, distorted δ-Pu (not its usual form, antiferromagnetic in r²SCAN, unlike the real metal) and N₂ molecules.", "Our list of phases has no other structure of this formula, so none was compared.", "Nearly all the compounds of Ra from which the hull is built are copies of like elements' compounds, so a missing competing phase is likelier than usual.", "A partly filled 5f shell has several states in r²SCAN, and a calculation can end in one that is up to 0.1 eV per atom above the lowest, with another gap and another ranking of the magnetic orders.", "The moments on plutonium are the spins alone, without the orbital moment, which opposes the spin and is usually as large or larger. The real moments on plutonium, and their order, may be quite different, or they may vanish.", "Radium and plutonium have no stable isotopes, so this crystal is radioactive.", "With spin–orbit coupling a gap in r²SCAN is usually too narrow, so it needn't be nearer the real one than the gap without.", "r²SCAN can choose the wrong magnetic order, or give one to a crystal that really has none."], "caution": "Some of these results are doubtful; see the notes after them.", "values": {"formation_energy_eV_per_atom": -0.888, "energy_above_hull_meV_per_atom": 0, "cohesive_energy_eV_per_atom": 4.31, "band_gap_eV": 0.48, "gap_is_direct": true, "least_direct_gap_eV": 0.48, "density_g_per_cm3": 9.12, "volume_Å3_per_atom": 22.41, "magnetic_order": "antiferromagnetic", "kind_of_order_is_decided_in_this_method": true, "net_moment_μB_per_formula_unit": 0.0, "formation_energy_with_spin_orbit_eV_per_atom": -0.944, "band_gap_with_spin_orbit_eV": 0.36, "dimensions_of_bonding": 3, "is_polar": false, "nearest_neighbours_Å": {"Pu–N": 1.95, "Ra–N": 2.94}, "neighbours": {"Ra": "7 N at 2.94 to 3.16 Å", "Pu": "4 N (2 at 1.95 and 2 at 2.19 Å, the nearest two 169° apart) [PuN₄, with angles of 92, 94 and 169°]", "N1": "2 Pu at 2.19 Å (180° apart) and 4 Ra at 2.96 Å", "N2": "1 Pu at 1.95 Å and 5 Ra at 2.94 to 3.16 Å"}, "shortest_distances_of_other_pairs_Å": {"Ra–Pu": 3.58}, "lowest_mixture_of_other_formulas": [{"formula": "RaPu2N3", "space_group": "I4/mmm", "share_of_atoms": 0.5, "formation_energy_eV_per_atom": -1.251, "structure_is_by_analogy": true}, {"formula": "RaN2", "space_group": "C2/c", "share_of_atoms": 0.25, "formation_energy_eV_per_atom": -0.538, "structure_is_by_analogy": true}, {"formula": "Ra2N", "space_group": "R-3m", "share_of_atoms": 0.25, "formation_energy_eV_per_atom": -0.375, "structure_is_by_analogy": true}], "energy_above_that_mixture_meV_per_atom": -34}, "structure": {"cell": {"a": 13.97, "b": 6.127, "c": 6.282}, "sites": [["Ra", "8g", 0.1504, 0.2252, 0.25], ["Pu", "4c", 0, 0.7518, 0.25], ["N", "4a", 0, 0, 0], ["N", "8g", 0.139, 0.7201, 0.25]], "relaxed_in": "r²SCAN", "before_relaxation": {"source": "a guess, made by putting other elements into another crystal's structure, with its cell estimated from like compounds, by learned potentials and a fit to DFT's volumes", "space_group": "Cmcm", "cell": {"a": 14.444, "b": 6.249, "c": 6.362}, "sites": [["Ra", "8g", 0.15, 0.2176, 0.25], ["Pu", "4c", 0, 0.7424, 0.25], ["N", "4a", 0, 0, 0], ["N", "8g", 0.1413, 0.7107, 0.25]]}}, "notes_on_the_results": {"notes": ["Through its 7 N, Ra shares faces with 2 Ra and 1 Pu, edges with 7 Ra and 2 Pu, and corners with 6 Ra and 2 Pu. Through its 4 N, Pu shares faces with 2 Ra, edges with 4 Ra, and corners with 4 Ra and 2 Pu (Pu–N–Pu 180°).", "The relaxed crystal is itself among the listed phases, one built by analogy with a form of Ba₂PuN₃.", "Its gap is called direct or indirect in the zone of the magnetic cell, which is twice as large as the crystal's primitive cell and folds its bands. r²SCAN puts the filled 5f levels of plutonium too high and the empty ones too low, so the real gap may be much wider than r²SCAN's.", "Spin–orbit coupling changes the gap by at most a third, and on average narrows the direct gaps by under a third of the least one, so the bands are taken not to be inverted by it. Its band edges weren't searched for again with spin–orbit coupling, so its gap with that may be too wide."]}, "run_times": {"relaxation_and_ground_state": ["r²SCAN single point, 4 runs (12 atoms): from 38 s (144 k-points, light settings) to 2.0 min (144 k-points, spin-polarised, light settings) on 4 vCPUs (Intel Xeon), summing to 5.5 min.", "r²SCAN single point, 20 runs (spin-polarised): from 13 s (12 atoms, 192 k-points, light settings) to 3.9 min (24 atoms, 80 k-points, light settings) on 16 vCPUs, summing to 26 min.", "r²SCAN relaxation, 4 runs (spin-polarised): from 67 s (12 atoms, 144 k-points, 2 steps) to 2.9 min (12 atoms, 72 k-points, 9 steps) on 16 vCPUs, summing to 8.0 min.", "r²SCAN single point with band energies, 3 runs (24 atoms, spin-polarised): from 57 s (24 k-points, bands at 12 k-points) to 2.1 min (72 k-points, bands at 78 k-points) on 16 vCPUs (Intel Xeon), summing to 4.3 min.", "r²SCAN+SOC single point with band energies (24 atoms, 24 k-points, bands at 12 k-points): 20 min on 16 vCPUs (Intel Xeon).", "Together these used 16 vCPU-hours."]}}